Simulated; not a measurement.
{"formula": "RaCm2Si2S8", "space_group": "Cc", "property": "electric field gradients and quadrupole couplings", "method": {"name": "r²SCAN+rVV10", "program": "dft", "known_error": "In our tests on 74 crystals, none a known magnet or with a U, 83 quadrupole couplings lay typically 10% from the measured ones, but small ones can be far off, and in four salts with nearly degenerate d orbitals Fe's Mössbauer splittings were mostly 1.6 to 3 times too large."}, "notes": ["The gradients are for atoms at rest. Vzz is the tensor's principal value of largest size. A coupling is the size of eQVzz/h, for the isotope's tabulated quadrupole moment Q (Stone, IAEA, INDC(NDS)-0833, 2021). A site's number counts its element's sites in the structure's order.", "Spin–orbit coupling is left out, which can move the gradients at and beside Cm. In our tests it moved some heavy elements' by next to nothing, and Bi's in Bi₂Se₃ by over half.", "We haven't compared a gradient at Ra with measurement, so the known error doesn't cover it.", "The gradients are those of the magnetic state, whose order, uneven filling of the orbitals or slight distortion can give a site a gradient or an asymmetry that the structure's symmetry forbids. Where it makes a site's atoms differ, the largest is given. An NQR line leaves out the hyperfine field of that order, which would split it.", "The remaining notes are on the crystal's structure and ground state.", "Nearly all the compounds of Cm and Ra from which the hull is built are copies of like elements' compounds, so a missing competing phase is likelier than usual.", "The gap in r²SCAN+rVV10 is typically 20 to 30% too narrow, by our tests.", "With spin–orbit coupling a gap in r²SCAN+rVV10 is usually too narrow, so it needn't be nearer the real one than the gap without.", "r²SCAN+rVV10 can choose the wrong magnetic order, or give one to a crystal that really has none."], "caution": "Some of these results are doubtful; see the notes after them.", "structure": {"cell": {"a": 15.289, "b": 9.32, "c": 10.229, "beta": 119.1}, "sites": [["Ra", "4a", 0, 0.0622, 0], ["Cm", "4a", 0.1632, 0.4032, 0.5081], ["Cm", "4a", 0.318, 0.061, 0.0159], ["Si", "4a", 0.2371, 0.2687, 0.24], ["Si", "4a", 0.3996, 0.2209, 0.7741], ["S", "4a", 0.1684, 0.2699, 1.0007], ["S", "4a", 0.1678, 0.146, 0.3443], ["S", "4a", 0.2282, 0.4826, 0.3027], ["S", "4a", 0.2508, 0.1467, 0.706], ["S", "4a", 0.3769, 0.1719, 0.311], ["S", "4a", 0.3792, 0.4233, 0.6722], ["S", "4a", 0.4814, 0.2153, 0.0137], ["S", "4a", 0.4852, 0.0923, 0.7088]], "relaxed_in": "r²SCAN+rVV10", "starting_structure": "a guess, made by putting other elements into another crystal's structure, with its cell estimated from like compounds, by learned potentials and a fit to DFT's volumes"}, "values": {"sites": {"Ra": {"Vzz_1e21_V_per_m2": 13.7, "asymmetry": 0.36}, "Cm1": {"Vzz_1e21_V_per_m2": null}, "Cm2": {"Vzz_1e21_V_per_m2": null}, "Si1": {"Vzz_1e21_V_per_m2": -2.01, "asymmetry": 0.48}, "Si2": {"Vzz_1e21_V_per_m2": 1.22, "asymmetry": 0.72}, "S1": {"Vzz_1e21_V_per_m2": 8.54, "asymmetry": 0.49, "Vzz_axis": "towards a neighbouring Si", "isotope": "33S", "quadrupole_coupling_size_MHz": 14.3, "highest_NQR_line_MHz": 7.44}, "S2": {"Vzz_1e21_V_per_m2": 9.61, "asymmetry": 0.19, "Vzz_axis": "towards a neighbouring Si", "isotope": "33S", "quadrupole_coupling_size_MHz": 16.1, "highest_NQR_line_MHz": 8.11}, "S3": {"Vzz_1e21_V_per_m2": 9.9, "asymmetry": 0.38, "Vzz_axis": "towards a neighbouring Si", "isotope": "33S", "quadrupole_coupling_size_MHz": 16.6, "highest_NQR_line_MHz": 8.51}, "S4": {"Vzz_1e21_V_per_m2": 8.92, "asymmetry": 0.23, "Vzz_axis": "towards a neighbouring Si", "isotope": "33S", "quadrupole_coupling_size_MHz": 15.0, "highest_NQR_line_MHz": 7.55}, "S5": {"Vzz_1e21_V_per_m2": 9.55, "asymmetry": 0.17, "Vzz_axis": "towards a neighbouring Si", "isotope": "33S", "quadrupole_coupling_size_MHz": 16.0, "highest_NQR_line_MHz": 8.05}, "S6": {"Vzz_1e21_V_per_m2": 10.3, "asymmetry": 0.52, "Vzz_axis": "towards a neighbouring Si", "isotope": "33S", "quadrupole_coupling_size_MHz": 17.3, "highest_NQR_line_MHz": 9.04}, "S7": {"Vzz_1e21_V_per_m2": 8.54, "asymmetry": 0.44, "Vzz_axis": "towards a neighbouring Si", "isotope": "33S", "quadrupole_coupling_size_MHz": 14.3, "highest_NQR_line_MHz": 7.39}, "S8": {"Vzz_1e21_V_per_m2": 9.81, "asymmetry": 0.55, "Vzz_axis": "towards a neighbouring Si", "isotope": "33S", "quadrupole_coupling_size_MHz": 16.5, "highest_NQR_line_MHz": 8.63}}}, "ground_state": {"method": "r²SCAN+rVV10", "program": "dft", "energy_above_hull_meV_per_atom": 4, "magnetic_order": "ferromagnetic", "kind_of_order_is_decided_in_this_method": false}, "notes_on_the_results": {"notes": ["In 10²¹ V/m², Vzz comes out as +21.6 (asymmetry 1.00) at Cm1 and −29.5 (asymmetry 0.12) at Cm2. That isn't given as a value, since the f shell may be partly filled, and this calculation can't be relied on for which of its orbitals are filled.", "By Löwdin's projections, S3's p orbital along the axis of Vzz holds 1.36 electrons, and the two across it 1.64 each on average; S6's p orbital along the axis of Vzz holds 1.37 electrons, and the two across it 1.66 each on average; S8's p orbital along the axis of Vzz holds 1.36 electrons, and the two across it 1.64 each on average. These counts move charge from anions to cations, so they compare only between sites with like neighbours, and to about 0.03 electron. In our tests such counts followed large changes of a gradient, but not always those of about 10%.", "Where the asymmetry is near 1, Vzz's sign and axis say little.", "The remaining notes are on the crystal's structure and ground state.", "The magnetic order is undecided, since the lowest states are too close to rank with confidence."]}, "run_times": {"this_property": ["r²SCAN+rVV10 single point with electric field gradients (26 atoms, 80 k-points, spin-polarised): 5.9 min on 16 vCPUs (Intel Xeon).", "r²SCAN+rVV10 single point (26 atoms, 80 k-points, spin-polarised): 4.5 min on 16 vCPUs (Intel Xeon).", "Together these used 2.8 vCPU-hours."]}}